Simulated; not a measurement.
{"formula": "C10H12F8", "space_group": "P2_1/c", "property": "spin–orbit splittings at the band edges", "method": {"name": "r²SCAN with spin–orbit coupling", "program": "dft", "known_error": "In our tests on 11 semiconductors with no atom heavier than tellurium, r²SCAN's split-off energies were typically 5% under the measured ones (in Carrier and Wei, arXiv:cond-mat/0403409), while its gaps are usually too narrow, and its spin splittings have had only one test against measurement (Sakano et al., arXiv:1205.3005)."}, "notes": ["The bands, and so the gap, were made self-consistent with spin–orbit coupling, with no atom moved.", "The crystal has an inversion, which with time reversal keeps every level twofold, so no band's spins are split.", "Coordinates of k are in the reciprocal axes of the conventional cell.", "The remaining notes are on the crystal's structure and ground state.", "In a crystal of molecules, the gap in r²SCAN+rVV10 was typically 35 to 45% narrower than by G₀W₀ in our tests."], "values": {"r²SCAN_gap_without_the_coupling_eV": 7.71, "r²SCAN_gap_with_the_coupling_eV": 7.71, "valence_top_at": "Γ", "conduction_bottom_at": "near k = (0.08, 0.21, 0.02)", "valence_spin_splitting_meV": 0, "valence_spin_splitting_coefficient_α_eV_Å": 0, "conduction_spin_splitting_meV": 0, "conduction_spin_splitting_coefficient_α_eV_Å": 0}, "structure": {"cell": {"a": 6.604, "b": 10.514, "c": 8.762, "beta": 123.44}, "sites": [["C", "4e", 0.0298, 0.1034, 0.2248], ["C", "4e", 0.2943, 0.0901, 0.3822], ["C", "4e", 0.3039, 0.008, 0.5319], ["C", "4e", 0.3927, 0.2221, 0.4607], ["C", "4e", 0.4378, 0.026, 0.3128], ["H", "4e", 0.1997, 0.579, 0.9689], ["H", "4e", 0.2164, 0.0581, 0.5897], ["H", "4e", 0.2635, 0.2241, 0.9757], ["H", "4e", 0.3404, 0.5588, 0.7351], ["H", "4e", 0.4365, 0.7149, 0.9069], ["H", "4e", 0.4471, 0.0888, 0.2178], ["F", "4e", 0.0009, 0.178, 0.0888], ["F", "4e", 0.0744, 0.0094, 0.8515], ["F", "4e", 0.106, 0.6562, 0.2195], ["F", "4e", 0.4388, 0.2077, 0.8472]], "relaxed_in": "r²SCAN+rVV10", "starting_structure": "a measured one from the Crystallography Open Database"}, "ground_state": {"method": "r²SCAN+rVV10", "program": "dft", "energy_above_hull_meV_per_atom": 176, "magnetic_order": "none"}, "notes_on_the_results": {"notes": ["Without the coupling, neither edge is a threefold level that lies clear of the other bands, so no split-off energy is given.", "The remaining notes are on the crystal's structure and ground state.", "Its volume ends 10% smaller than in the measured structure from which it began. The calculation leaves out thermal and zero-point expansion."]}, "run_times": {"this_property": ["r²SCAN single point, 2 runs (60 atoms): 11 s (20 k-points) and 13 s (90 k-points) on 16 vCPUs.", "r²SCAN single point with band energies, 2 runs (60 atoms, 20 k-points): 12 s (bands at 30 k-points) and 23 s (bands at 76 k-points) on 16 vCPUs (AMD EPYC).", "r²SCAN+SOC single point with band energies (60 atoms, 20 k-points, with a search for the band edges over many further k-points): 42 s on 16 vCPUs (Intel Xeon).", "Together these used 27 vCPU-minutes."]}}